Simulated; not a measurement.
{"material": "amorphous SiO₂/largely crystalline HfO₂ with an oxide layer of Zr, at 10.9×10¹⁴ cations/cm²", "family": "thinner and thicker dipole layers between amorphous silica and largely crystalline hafnia", "design": {"dopant": "Zr", "codopant": null, "share": 50, "cations": 12}, "added_cations_1e14_per_cm2": {"Zr": 10.88}, "method": "Learned potentials made this structure. NEP89 quenched the two films, and PET-MAD relaxed them, and then, with every mass set to 25 u, melted the middle of the stack at 5000 K, held it at 3200 K for 4.5 ps, cooled it to 1400 K in 9 ps and then to 100 K, and relaxed it. r²SCAN at 500 eV (PAW, Γ point, dipole correction) then relaxed it for up to 12 steps, towards 0.12 eV/Å. Atoms tagged 0 stayed where the potentials put them, and those tagged 2 moved as one body. The undoped stacks' and crystalline oxides' values were calculated beforehand in the DFT code, with the same PAW files. A threshold shift is the vacuum step of a blank, which is the same stack with a layer of HfO₂, less this stack's. The blank's layer has as many cations as this one. What HSE06 adds to the blank is taken from a blank with eight. No cell was tested for whether bonds still join the silica to the hafnia.", "check_against_measurements": "At this dose the method failed its check. With La, Al and Y, mean shifts from the blank were 0.37 V off, where predicting no shift gives 0.29, though the three came out in the measured order. From the stack with no layer, which wasn't the check's zero, they were 0.20 V off. The measured values were interpolated or scaled from other doses, and the other elements and quantities are unchecked at this one. No measured shift was compared for Zr.", "limits": "There is no silicon channel, gate metal or fixed charge, and the layer was put at the interface by hand. The potentials have no explicit long-range electrostatics. PET-MAD's energies favour large dipoles more than r²SCAN's do, so it probably exaggerates differences between layers. The slab's free faces can set its gap. The melt's height is fixed by an assumed volume for each oxide, which the added thickness mostly repeats.", "note": "This is one small glass. Its step scatters from glass to glass by 0.6 to 1.2 V, depending on the layer, so only the mean of many is a prediction. A state's shares are as the DFT code divides it among the atoms, and another division would give other shares.", "zero_of_the_shifts": "The blank only adds HfO₂ to HfO₂, which should shift nothing, yet its vacuum step lies 0.41 ± 0.05 V from that of the stack with no layer, for an unknown cause. So the zero of these shifts is unsure by about that much, and those from the blank were mostly more negative than the measured ones. This layer's mean shift is negative from the blank and positive from the stack with no layer, so the calculation doesn't show which way it moves a threshold.", "threshold_shift_of_all_cells_V": {"mean": -0.118, "standard_error": 0.066, "cells": 128, "mean_from_the_stack_with_no_layer": 0.292}, "r2SCAN": {"vacuum_step_hafnia_less_silica_eV": -1.389, "slab_gap_eV": 4.41, "highest_filled_state_shares": {"O": 0.96, "Si": 0.0, "Hf": 0.04, "Zr": 0.0}, "lowest_empty_state_shares": {"O": 0.39, "Si": 0.0, "Hf": 0.24, "Zr": 0.36}, "threshold_shift_V": -0.388, "largest_force_left_eV_per_angstrom": 0.663, "dopants": {"Zr": {"effective_coordination_number": 5.16, "oxygen_bond_angstrom": 2.061, "share_of_its_oxygens_on_Si": 0.29, "share_of_its_oxygens_on_Hf": 0.54}}, "Si_O_Si_bridges": 41, "oxygens_on_one_Si": 14, "O_O_bonds": 0}, "structure_from_the_learned_potentials": {"cell_angstrom": [10.5, 10.5, 31.0], "elements": "O O O Si O O Si Si O O O O O O Si O O Si Si O O O Si O O Si Si Si Si O O O Si Si O O O O O O O O O Si O Si O O O O O O Si Si Si O Si O Si O Si O O Si O Si Si O O O O O O O Hf O O O Hf O O O Hf O O O O Hf Hf Hf O Hf Hf Hf O Hf Hf O Hf O Hf Hf O O O Hf Hf O O O O O Hf O O O Hf O O O Hf Hf O Hf O Hf Hf O O O O O O O O O Hf O O O O O O O Zr O O O O O O Zr O O O Zr O O Zr O O O O O Zr Zr Zr O O O O Zr O Zr Zr O Zr Zr O O", "tags": "001010111011001110000110000011110101011110001100110011000111111100001100212122211211121222112121112111212212211112122212222121111112221122221212111111111111111111111111111111111111", "positions_angstrom": [[1.993, 1.491, 9.087], [4.124, 2.274, 7.69], [0.746, 6.386, 12.327], [9.264, 4.665, 6.166], [8.597, 8.811, 10.246], [5.684, 2.677, 5.658], [4.681, 9.822, 9.779], [4.0, 4.045, 11.31], [8.525, 0.748, 10.787], [8.797, 4.752, 7.72], [7.068, 8.474, 12.539], [0.976, 5.677, 9.781], [2.145, 7.383, 8.15], [10.11, 0.345, 8.842], [6.655, 5.496, 10.701], [2.157, 8.602, 12.423], [3.669, 3.506, 9.844], [0.971, 0.713, 8.079], [4.201, 2.12, 6.084], [4.209, 0.537, 5.722], [8.827, 8.846, 6.175], [4.59, 5.099, 18.053], [8.72, 10.258, 9.484], [0.707, 1.694, 6.797], [6.186, 9.282, 6.155], [2.077, 8.446, 6.917], [9.853, 7.606, 6.485], [4.667, 9.713, 6.543], [8.554, 1.163, 12.361], [4.164, 6.967, 12.807], [8.046, 5.16, 11.507], [6.662, 4.697, 9.289], [0.854, 7.152, 9.115], [0.066, 5.289, 16.789], [7.365, 2.613, 7.789], [5.316, 4.97, 11.422], [4.688, 10.034, 8.131], [3.919, 8.478, 10.428], [0.104, 4.017, 11.616], [0.679, 8.165, 10.381], [7.212, 0.699, 13.108], [10.065, 7.369, 8.111], [2.804, 2.816, 5.511], [7.881, 3.848, 8.707], [4.079, 0.578, 10.6], [9.012, 3.85, 11.381], [1.689, 9.894, 7.522], [1.978, 3.761, 7.788], [0.719, 9.749, 15.076], [6.622, 7.052, 10.386], [3.549, 8.567, 6.242], [7.71, 10.076, 8.178], [3.713, 8.304, 12.051], [1.149, 5.202, 11.328], [2.926, 2.761, 8.657], [8.186, 3.61, 5.492], [1.425, 3.113, 6.403], [6.203, 9.63, 10.288], [0.711, 0.599, 14.101], [1.951, 0.8, 13.108], [7.15, 8.479, 10.938], [9.843, 0.7, 13.244], [8.51, 2.774, 12.442], [0.723, 7.975, 12.009], [9.304, 6.249, 5.749], [7.235, 2.443, 6.167], [7.643, 9.903, 6.568], [7.726, 0.898, 5.876], [8.836, 3.304, 9.87], [2.684, 4.902, 11.708], [0.268, 4.088, 5.832], [0.856, 7.983, 5.934], [8.252, 4.837, 25.455], [5.907, 9.817, 16.13], [1.708, 3.084, 25.079], [1.371, 8.187, 18.098], [8.25, 1.337, 25.451], [0.237, 10.085, 23.694], [9.623, 8.334, 23.98], [4.082, 1.365, 21.821], [7.998, 9.142, 15.05], [0.235, 3.086, 23.692], [7.846, 6.083, 18.227], [3.613, 2.69, 16.329], [9.283, 4.798, 21.757], [2.96, 10.092, 23.496], [6.757, 8.358, 21.472], [1.709, 10.085, 25.081], [1.709, 6.583, 25.075], [6.96, 6.584, 25.083], [4.022, 4.842, 21.863], [2.568, 6.598, 21.468], [4.375, 8.337, 23.977], [0.095, 1.318, 20.166], [3.003, 8.337, 25.447], [7.962, 10.014, 21.278], [0.082, 4.787, 20.234], [4.506, 8.17, 18.068], [6.956, 3.084, 25.08], [5.391, 1.706, 17.858], [7.821, 3.075, 21.359], [2.618, 3.056, 21.442], [0.56, 1.336, 25.507], [0.878, 1.681, 15.286], [3.003, 4.834, 25.446], [9.623, 1.335, 23.98], [1.803, 3.324, 15.841], [5.812, 8.338, 25.508], [5.485, 3.084, 23.689], [1.534, 1.287, 21.642], [9.285, 1.368, 21.796], [9.038, 6.82, 19.796], [5.259, 1.474, 19.917], [2.961, 6.586, 23.491], [7.489, 7.614, 17.247], [5.487, 6.586, 23.693], [4.37, 1.334, 23.98], [0.562, 4.838, 25.505], [1.646, 5.09, 17.121], [8.211, 10.085, 23.496], [6.958, 10.085, 25.08], [9.621, 4.835, 23.98], [8.253, 8.335, 25.453], [7.84, 6.66, 21.451], [0.562, 8.332, 25.506], [2.766, 10.139, 21.366], [0.193, 8.349, 20.008], [8.027, 1.218, 17.041], [3.927, 3.07, 19.911], [1.146, 3.121, 19.945], [6.762, 4.883, 21.654], [8.209, 6.585, 23.497], [0.237, 6.584, 23.686], [5.811, 4.835, 25.504], [6.732, 9.814, 19.294], [1.52, 4.821, 21.745], [4.374, 4.835, 23.975], [5.809, 1.334, 25.506], [2.956, 3.08, 23.492], [3.002, 1.336, 25.455], [4.053, 8.378, 21.778], [8.207, 3.088, 23.496], [9.344, 8.313, 21.821], [5.489, 10.086, 23.687], [8.992, 2.753, 17.58], [4.175, 2.91, 12.412], [10.193, 3.809, 16.16], [3.817, 6.579, 19.919], [2.238, 4.432, 14.378], [4.142, 10.214, 19.872], [10.08, 8.46, 13.021], [6.323, 9.725, 13.969], [9.366, 10.036, 19.846], [7.389, 4.233, 17.354], [9.618, 9.257, 17.042], [4.433, 0.686, 16.352], [0.12, 1.463, 18.044], [9.092, 2.977, 19.706], [9.742, 8.345, 15.012], [4.804, 0.879, 14.387], [1.532, 8.418, 21.499], [3.291, 6.895, 15.803], [1.132, 6.467, 19.929], [6.791, 1.227, 21.288], [5.158, 4.827, 20.189], [0.934, 10.142, 17.369], [5.358, 3.776, 16.899], [10.047, 6.519, 15.93], [9.767, 5.104, 18.213], [1.341, 10.202, 19.647], [4.545, 9.487, 12.808], [5.202, 8.413, 19.908], [2.778, 10.348, 16.795], [3.75, 5.734, 14.316], [7.589, 9.677, 17.273], [6.484, 6.448, 19.681], [3.81, 0.981, 12.564], [3.05, 6.925, 17.77], [6.436, 3.243, 19.818], [5.212, 4.732, 15.198]]}, "structure_after_r2SCAN": {"cell_angstrom": [10.5, 10.5, 31.0], "elements": "O O O Si O O Si Si O O O O O O Si O O Si Si O O O Si O O Si Si Si Si O O O Si Si O O O O O O O O O Si O Si O O O O O O Si Si Si O Si O Si O Si O O Si O Si Si O O O O O O O Hf O O O Hf O O O Hf O O O O Hf Hf Hf O Hf Hf Hf O Hf Hf O Hf O Hf Hf O O O Hf Hf O O O O O Hf O O O Hf O O O Hf Hf O Hf O Hf Hf O O O O O O O O O Hf O O O O O O O Zr O O O O O O Zr O O O Zr O O Zr O O O O O Zr Zr Zr O O O O Zr O Zr Zr O Zr Zr O O", "tags": "001010111011001110000110000011110101011110001100110011000111111100001100212122211211121222112121112111212212211112122212222121111112221122221212111111111111111111111111111111111111", "positions_angstrom": [[1.993, 1.491, 9.087], [4.124, 2.274, 7.69], [1.074, 6.566, 12.351], [9.264, 4.665, 6.166], [8.574, 8.954, 10.342], [5.684, 2.677, 5.658], [4.662, 9.881, 9.755], [4.03, 4.031, 11.284], [8.307, 0.96, 10.608], [8.797, 4.752, 7.72], [7.154, 8.675, 12.695], [1.018, 5.71, 9.834], [2.145, 7.383, 8.15], [10.11, 0.345, 8.842], [6.635, 5.581, 10.702], [2.103, 8.922, 12.296], [3.65, 3.605, 9.794], [0.971, 0.713, 8.079], [4.201, 2.12, 6.084], [4.209, 0.537, 5.722], [8.827, 8.846, 6.175], [3.859, 5.471, 17.658], [8.68, 10.339, 9.467], [0.707, 1.694, 6.797], [6.186, 9.282, 6.155], [2.077, 8.446, 6.917], [9.853, 7.606, 6.485], [4.667, 9.713, 6.543], [8.249, 1.324, 12.185], [3.975, 7.048, 12.596], [8.01, 5.274, 11.539], [6.706, 4.782, 9.287], [0.854, 7.152, 9.115], [-0.592, 5.556, 16.371], [7.365, 2.613, 7.789], [5.296, 5.013, 11.38], [4.688, 10.034, 8.131], [3.842, 8.547, 10.307], [0.032, 4.217, 11.707], [0.676, 8.208, 10.32], [6.824, 0.99, 12.833], [10.065, 7.369, 8.111], [2.804, 2.816, 5.511], [7.881, 3.848, 8.707], [3.989, 0.632, 10.522], [8.971, 3.976, 11.406], [1.689, 9.894, 7.522], [1.978, 3.761, 7.788], [0.239, 9.814, 14.866], [6.6, 7.162, 10.547], [3.549, 8.567, 6.242], [7.71, 10.076, 8.178], [3.632, 8.425, 11.916], [1.183, 5.271, 11.377], [2.926, 2.761, 8.657], [8.186, 3.61, 5.492], [1.425, 3.113, 6.403], [6.147, 9.682, 10.373], [0.3, 0.69, 13.929], [1.582, 1.051, 13.06], [7.143, 8.598, 11.064], [9.48, 0.62, 13.006], [8.465, 2.912, 12.473], [0.757, 8.11, 11.927], [9.304, 6.249, 5.749], [7.235, 2.443, 6.167], [7.643, 9.903, 6.568], [7.726, 0.898, 5.876], [8.834, 3.393, 9.909], [2.671, 4.798, 11.796], [0.268, 4.088, 5.832], [0.856, 7.983, 5.934], [7.243, 5.273, 25.047], [5.493, 10.02, 15.977], [0.699, 3.521, 24.671], [0.907, 8.534, 17.718], [7.241, 1.774, 25.043], [-0.773, 10.522, 23.286], [8.614, 8.771, 23.573], [3.137, 1.82, 21.423], [7.814, 9.861, 15.032], [-0.775, 3.523, 23.284], [7.05, 6.435, 17.795], [2.948, 2.832, 16.065], [8.345, 5.236, 21.336], [1.95, 10.528, 23.088], [5.784, 8.737, 21.121], [0.7, 10.522, 24.674], [0.7, 7.02, 24.667], [5.95, 7.021, 24.675], [3.072, 5.272, 21.456], [1.636, 7.069, 21.026], [3.366, 8.773, 23.57], [-0.784, 1.721, 19.76], [1.994, 8.774, 25.04], [7.089, 10.371, 20.893], [-0.805, 5.213, 19.841], [3.892, 8.505, 17.617], [5.946, 3.521, 24.672], [4.73, 2.015, 17.616], [6.937, 3.498, 20.948], [1.702, 3.508, 21.026], [-0.449, 1.772, 25.1], [0.234, 1.705, 15.199], [1.994, 5.271, 25.038], [8.613, 1.772, 23.572], [1.15, 3.496, 15.65], [4.802, 8.775, 25.1], [4.476, 3.52, 23.282], [0.627, 1.688, 21.21], [8.373, 1.824, 21.394], [8.224, 7.218, 19.338], [4.351, 1.94, 19.646], [1.952, 7.023, 23.084], [7.029, 7.905, 16.685], [4.478, 7.023, 23.285], [3.361, 1.771, 23.572], [-0.447, 5.274, 25.097], [0.96, 5.301, 16.79], [7.201, 10.522, 23.089], [5.949, 10.522, 24.672], [8.612, 5.272, 23.572], [7.244, 8.772, 25.045], [6.973, 7.106, 21.023], [-0.447, 8.769, 25.098], [1.836, 10.528, 20.913], [-0.568, 8.716, 19.149], [7.319, 1.523, 16.816], [3.047, 3.534, 19.508], [0.266, 3.559, 19.554], [5.835, 5.328, 21.266], [7.2, 7.022, 23.089], [-0.772, 7.021, 23.278], [4.801, 5.272, 25.097], [6.009, 10.041, 18.965], [0.576, 5.278, 21.347], [3.365, 5.271, 23.568], [4.8, 1.771, 25.098], [1.947, 3.517, 23.085], [1.992, 1.773, 25.048], [3.074, 8.794, 21.387], [7.198, 3.525, 23.088], [8.316, 8.729, 21.463], [4.48, 10.523, 23.279], [8.239, 3.152, 17.165], [4.22, 2.806, 12.27], [9.508, 4.09, 15.726], [2.992, 7.02, 19.528], [1.605, 4.47, 14.138], [3.338, 10.621, 19.491], [9.949, 8.446, 12.747], [6.089, 10.062, 13.949], [8.515, 10.482, 19.469], [6.634, 4.567, 16.928], [9.17, 9.442, 17.233], [3.94, 0.826, 16.205], [-0.596, 1.973, 17.644], [8.223, 3.403, 19.281], [9.164, 8.544, 14.559], [4.443, 1.02, 14.265], [0.585, 8.867, 20.894], [2.527, 7.154, 15.334], [0.281, 6.834, 19.446], [5.902, 1.632, 20.9], [4.299, 5.28, 19.834], [0.314, 10.682, 16.94], [4.617, 4.028, 16.623], [9.561, 6.803, 15.453], [8.996, 5.479, 17.731], [0.539, 10.686, 19.115], [4.476, 9.584, 12.685], [4.352, 8.806, 19.543], [2.213, 10.654, 16.608], [3.064, 5.888, 13.96], [7.154, 10.007, 17.198], [5.68, 6.866, 19.237], [3.488, 0.988, 12.454], [2.44, 7.26, 17.31], [5.558, 3.677, 19.438], [4.471, 4.864, 14.863]]}, "run_times": ["melt and quench of 2 cells with the learned potential PET-MAD, 64 runs (180 atoms): 3,702 to 5,894 s each on 4 vCPUs (AMD EPYC, Intel Xeon).", "r²SCAN relaxation, 128 runs (180 atoms): 91 to 1,520 s each on 16 vCPUs (AMD EPYC, Intel Xeon).", "HSE06 single point, 4 runs (180 atoms): 464 to 622 s each on 16 vCPUs (AMD EPYC)."]}